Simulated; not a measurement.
{"formula": "MoS2", "space_group": "P6_3/mmc", "property": "point defect", "of": {"defect": "P on Mo's site"}, "method": {"name": "r²SCAN+rVV10 supercell at one k-point, searched from several starting structures in PBEsol, corrected for its size, and set against HSE06's band edges, with the energies of the states that are stable or nearly so from a larger supercell of 114 atoms", "program": "VASP 6.6.1, with our DFT code for the band edges and the permittivity, and pydefect 0.10.1 for the correction", "known_error": "This sort of defect wasn't checked systematically, but donors' levels deeper than 0.1 eV were 0.4 eV from measured ones on average, and anion vacancies' 0.6 eV; formation energies were 0.5 eV off for Schottky and Frenkel pairs, nearly all in halides, and a like calculation of neutral oxygen vacancies was 0.8 eV off; those tests had no larger supercell."}, "notes": ["Charges from +1 to −3 were calculated, in a supercell of 54 atoms whose images lie 9.5 Å apart. There, at one mean-value k-point, away from Γ, VASP relaxed 22 defect structures with PBEsol, and then, with r²SCAN+rVV10, the best at each charge that the defect held. A relaxation stops, often at its first step in the second functional, once it is predicted to gain under 4 meV more in the first or 8 meV in the second, and that gain is counted. One that runs out of steps may have up to 50 meV left. The size correction (after Kumagai and Oba) uses a static permittivity of 5.8 to 14.8 by axis."], "caution": "Some of these results are doubtful; see the notes after them.", "values": {"host_band_gap_eV": 1.47, "stable_charges": [0, -1], "transition_levels": [{"charges": "0/-1", "above_valence_band_eV": 0.47, "below_conduction_band_eV": 1.0}], "formation_energy_with_fermi_level_at_valence_band_top_eV": {"+1": 3.13, "0": 3.07, "-1": 3.54, "-2": 5.06, "-3": 7.09}, "formation_energy_with_fermi_level_in_mid_gap_eV": 2.8, "growth_for_these_energies": {"favours_the_defect": "most", "chemical_potentials_from_elements_at_0_K_eV": {"P": -0.33, "Mo": -2.65}, "in_equilibrium_with": ["solid P₄S₇ from the Materials Project", "solid P₄S₉ from the Materials Project"]}, "unpaired_electrons": {"0": 1, "-1": 0}, "capture_of_a_carrier": {"charge_before": 0, "captures": "electron", "zero_phonon_line_eV": 1.0, "relaxation_energy_eV": 0.01, "mean_phonon_energy_meV": null, "huang_rhys_factor": null, "classical_barrier_to_nonradiative_capture_eV": null, "emission_peak_if_radiative_eV": 0.99, "emission_width_at_300_K_eV": 0.06}}, "structure": {"cell": {"a": 3.173, "c": 12.435}, "sites": [["Mo", "2c", "1/3", "2/3", 0.25], ["S", "4f", "1/3", "2/3", 0.6249]], "relaxed_in": "r²SCAN+rVV10", "starting_structure": "a measured one from the Crystallography Open Database"}, "ground_state": {"method": "r²SCAN+rVV10", "program": "our DFT code", "energy_above_hull_meV_per_atom": 0, "magnetic_order": "none"}, "notes_on_the_results": {"notes": ["Aligned by the mean electrostatic potential, HSE06's valence-band top lies 0.28 eV below r²SCAN+rVV10's, and its conduction-band bottom 0.18 eV above r²SCAN+rVV10's, whose gap is 1.02 eV with the supercell's settings. Unless it is said below, a deep level stays put while those edges move, so its depth changes by that edge's shift.", "With r²SCAN+rVV10, VASP also relaxed the states that are stable or nearly so in a larger supercell, of 114 atoms whose images lie 13.8 Å apart, and corrected them likewise. That changed their energies by +0.02 eV at +1, 0.00 eV at 0, −0.08 eV at −1 and −0.11 eV at −2. The results include those changes, while the structures, the relaxation that follows a capture and any other state's energy are the first cell's. Counting from the valence-band top, the first cell alone gave (0/−1) at 0.55 eV.", "No positive state was found to be stable in the gap (though the crossing (+1/0) lies only 0.06 eV inside the valence band).", "At a charge of 0, with one unpaired electron and 64% of the atoms' spin on two Mo, it has 5 S at 2.19 to 2.40 Å, where Mo had 6 S at 2.40 Å (of which 1 S is now 3.27 Å away), and lies 0.6 Å off the site. At a charge of −1, it has 5 S at 2.25 to 2.75 Å, where Mo had 6 S at 2.40 Å (of which 1 S is now 2.85 Å away), and lies 0.5 Å off the site.", "At a charge of 0 the defect can capture an electron from the conduction-band bottom, which frees 1.00 eV. The atoms then move, by 7.2 amu^½ Å in mass-weighted distance, and give 0.01 eV to phonons, so the emission peaks at 0.99 eV. They relax too little within the cell for the phonons' energy to be told from noise, but by a classical estimate the band is 0.06 eV wide at half its height at 300 K. As it came, that energy is 55 meV, for a Huang–Rhys factor of 0.2, which is only for information. The two states' parabolas cross 19.3 eV up, which is the classical barrier to capture without light. Any error in HSE06's gap passes into these energies. With so little relaxation the barrier can't be told from noise either. In our tests in GaN, this method's emission peaks were 0.15 to 0.9 eV too low.", "At a charge of −3, where it isn't stable, the last carriers may be the band's own, which only so small a cell holds near the defect. Only the nearest neighbours are listed, so longer bonds may be left out.", "The functionals r²SCAN+rVV10 and HSE06 agree that this defect can turn negative (an acceptor level), and that it is stable at a charge of 0 and −1. A level counts here however deep it is, and needn't dope the crystal. Further charges may be stable in HSE06. The one level that can be compared is (0/−1): r²SCAN+rVV10 and HSE06 put it 32% and 30% of the way up their gaps, and differ by 2% of the gap. These results aren't independent: the hybrid starts from r²SCAN+rVV10's structures and spins and tries no other charge, and r²SCAN+rVV10 takes HSE06's band edges. The defect wasn't calculated in DD-RSH-CAM.", "Across a series of dopants on Mo's site in this crystal, r²SCAN+rVV10, HSE06 and DD-RSH-CAM agree on the trend of the levels that all three give as values. Among 20 dopants, 224 pairs of those levels have the same charges and lie at least 5% of the gap apart in some functional, and all three put 224 of these pairs in the same order. That leaves out any level that one of them doesn't settle, on which they may agree less. On whether a dopant can turn positive, negative, both or neither anywhere in the gap, they agree for 19 of the 20 whose stable charges all three give.", "The remaining notes are on the crystal's structure and ground state.", "At its size, the gap in r²SCAN+rVV10 is typically 20 to 40% too narrow, by our tests, and can be under half the real one."]}, "run_times": {"this_property": ["Our DFT code, r²SCAN single point, 2 runs (6 atoms): 4 s (98 k-points) and 9 s (432 k-points) on 4 vCPUs (Intel Xeon).", "Our DFT code, r²SCAN single point with band energies, 4 runs (6 atoms): from 7 s (98 k-points, bands at 8 k-points) to 11 s (98 k-points, bands at 79 k-points) on 4 vCPUs (Intel Xeon), summing to 34 s.", "Our DFT code, HSE06 single point with band energies (6 atoms, 243 k-points, bands at 4 k-points): 47 s on 16 vCPUs (Intel Xeon).", "Our DFT code, r²SCAN DFPT Γ-point phonons, permittivity and Born charges with their ground state (6 atoms, 243 k-points, further k-points of its own for the field's response): 12 s on 16 vCPUs (Intel Xeon).", "pydefect, finite-size charge corrections, 27 runs: 2 to 3 s each on 4 vCPUs (AMD EPYC), summing to 67 s.", "Its runs, timed or not, include those on the perfect crystal, and any on an element, but not those behind its hull of competing phases."]}}